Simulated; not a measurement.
{"formula": "C14H13N3O4S2", "space_group": "P-1", "property": "refractive index and optical absorption", "method": {"name": "r²SCAN+rVV10 by independent particles, moved to HSE06's gap, without excitons, local fields, phonons or spin–orbit coupling", "program": "dft", "known_error": "In our tests on three crystals of molecules or rare-gas atoms the refractive index was 6 to 9% too high, partly because their relaxed cells are denser than the measured ones."}, "notes": ["Local fields, which are strong in a molecule or a molecular ion, would lower the index most along its bonds, and can halve the birefringence, though they hardly changed a carbonate's.", "The onsets rest on HSE06's gap, which is too narrow in such crystals, and leave out excitons, which lower a real edge and so take back much of that error, or reverse it. In our two tests, that gap lay 0.3 and 0.4 eV above the measured edge of absorption.", "Coordinates of k are in the reciprocal axes of the conventional cell.", "The remaining notes are on the crystal's structure and ground state.", "In a crystal of molecules, the gap in r²SCAN+rVV10 was typically 35 to 45% narrower than by G₀W₀ in our tests."], "structure": {"cell": {"a": 6.738, "b": 7.971, "c": 13.423, "alpha": 86.7, "beta": 89.4, "gamma": 76.07}, "sites": [["C", "2i", 0.0482, 0.414, 0.2594], ["C", "2i", 0.0366, 0.423, 0.7953], ["C", "2i", 0.1423, 0.2706, 0.2089], ["C", "2i", 0.176, 0.6226, 0.6003], ["C", "2i", 0.1949, 0.1179, 0.7834], ["C", "2i", 0.2256, 0.1022, 0.26], ["C", "2i", 0.2559, 0.0868, 0.3638], ["C", "2i", 0.272, 0.9512, 0.2077], ["C", "2i", 0.3087, 0.853, 0.8876], ["C", "2i", 0.3193, 0.9278, 0.4156], ["C", "2i", 0.3267, 0.8388, 0.787], ["C", "2i", 0.3403, 0.7915, 0.2588], ["C", "2i", 0.3613, 0.7789, 0.3623], ["C", "2i", 0.365, 0.7134, 0.9677], ["H", "2i", 0.0868, 0.3952, 0.0858], ["H", "2i", 0.1124, 0.2935, 0.6659], ["H", "2i", 0.1916, 0.752, 0.6153], ["H", "2i", 0.1926, 0.6018, 0.5212], ["H", "2i", 0.2515, 0.9613, 0.1276], ["H", "2i", 0.2351, 0.7059, 0.0159], ["H", "2i", 0.2939, 0.5266, 0.6409], ["H", "2i", 0.3363, 0.9217, 0.496], ["H", "2i", 0.3754, 0.6747, 0.2176], ["H", "2i", 0.3915, 0.7187, 0.7523], ["H", "2i", 0.4112, 0.6534, 0.4014], ["H", "2i", 0.4154, 0.5895, 0.9333], ["H", "2i", 0.4906, 0.7308, 0.0139], ["O", "2i", 0.0356, 0.4103, 0.889], ["O", "2i", 0.1611, 0.2759, 0.1106], ["O", "2i", 0.1646, 0.2516, 0.5267], ["O", "2i", 0.3952, 0.3525, 0.4046], ["N", "2i", 0.0237, 0.4048, 0.3654], ["N", "2i", 0.1181, 0.283, 0.742], ["N", "2i", 0.2617, 0.9871, 0.7279], ["S", "2i", 0.2062, 0.0673, 0.9114], ["S", "2i", 0.2225, 0.2795, 0.4249]], "relaxed_in": "r²SCAN+rVV10", "starting_structure": "a measured one from the Crystallography Open Database"}, "values": {"refractive_index_at_long_wavelengths": 1.88, "electronic_permittivity": 3.58, "refractive_index_at_589_nm": 1.99, "refractive_index_at_589_nm_by_polarisation": {"at 11° from a": 1.61, "along c": 1.96, "at 25° from b": 2.41}, "birefringence_at_long_wavelengths": 0.57, "birefringence_at_589_nm": 0.802, "abbe_number": 6.9, "onset_of_direct_absorption_at_1_per_μm_eV": 2.94, "onset_above_band_gap_eV": 0.12, "onset_of_direct_absorption_at_10_per_μm_eV": 2.97, "direct_absorption_at_589_nm_per_μm": 0, "efficiency_of_an_ideal_solar_cell_0.5_μm_thick_by_direct_absorption_percent": 4.6}, "ground_state": {"method": "r²SCAN+rVV10", "program": "dft", "energy_above_hull_meV_per_atom": 244, "magnetic_order": "none"}, "notes_on_the_results": {"notes": ["Every transition is moved up by 0.69 eV, which makes the least direct gap 2.94 eV, as in HSE06. The band gap in HSE06 is 2.82 eV, and without phonons nothing is absorbed between the two.", "The transition across r²SCAN+rVV10's least direct gap, at the zone-boundary point k = (0, 0.5, 0.5), is weak: its Kane energy 2|p|²/m is 1.00 eV, as a mean over polarisations. That is summed over the 2 transitions within about 0.03 eV of the lowest. The first transition at that point whose mean Kane energy is 1 eV or more lies 0.10 eV higher. But absorption is strong just above that gap, so the transition across the least direct gap doesn't describe the edge.", "Some polarisation reaches 1 per μm at 2.94 eV, and at 3.11 eV all of them do, a spread of 0.16 eV. The first polarisation lies at 29° from b and the last at 26° from c, 90° apart.", "Up to 10 eV, the mean ε₂, smoothed by 0.1 eV, has 5 peaks, of which the lowest in energy and the most prominent are 4.8 at 3.1 eV, 2.2 at 4.9 eV, 3.2 at 6.0 eV and 2.3 at 7.3 eV.", "The mean indices, the absorption, its onsets and the efficiency are from n and k averaged over the three principal polarisations, whose permittivities are the eigenvalues of the complex tensor. The electronic permittivity is the mean of those eigenvalues in the static limit, and so needn't be the mean index squared.", "Sunlight (AM1.5G) offers 2.9 mA/cm² above the band gap of 2.82 eV, of which a film 500 nm thick on a mirror, with no reflection at its front, absorbs 2.0 by direct transitions. With only the radiative loss of a perfect absorber with that gap, a film's efficiency would be 4.6%.", "The remaining notes are on the crystal's structure and ground state.", "Its volume ends 6% smaller than in the measured structure from which it began. The calculation leaves out thermal and zero-point expansion."]}, "run_times": {"this_property": ["HSE06 single point with band energies (72 atoms, 18 k-points, bands at 6 k-points): 65 s on 32 vCPUs (Intel Xeon).", "r²SCAN+rVV10 single point with independent-particle optics (72 atoms, 30 k-points, 291 bands, k·p interpolation between the k-points): 45 s on 16 vCPUs (AMD EPYC).", "r²SCAN+rVV10 single point with independent-particle optics (72 atoms, 30 k-points, 1 k-point for the optics, 93 empty bands): 1.9 min on 16 vCPUs (Intel Xeon).", "Together these used 77 vCPU-minutes."]}}